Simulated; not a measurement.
{"formula": "C5H4BrCl2CuN", "space_group": "C2/c", "property": "band gap and magnetic moments under pressure", "method": {"name": "r²SCAN+rVV10, from cells of slightly less and more volume with the shape and atoms relaxed, at 0 K", "program": "dft", "known_error": "In our tests of r²SCAN on nine mostly stiff crystals without moments, the gap's dE/d ln V was on average 1.0 eV from the measured one and its dE/dP 7 meV per GPa, though a soft crystal's error per GPa can be many times that, and those tests say nothing of a magnet's slopes."}, "notes": ["Its molecules, chains or layers are only weakly bound to one another, so the modulus, and any slope per GPa, is rough.", "The remaining notes are on the crystal's structure and ground state.", "r²SCAN binds monovalent Cu in halides too weakly against divalent Cu and the metal, by 0.3 to 0.5 eV for each Cu atom in our tests against measurement. So it makes the real CuCl, CuBr and CuI unstable, and halides with less Cu too stable.", "Without a U, the gap in r²SCAN+rVV10 of a compound with moments on an open d shell can be several times too narrow.", "r²SCAN+rVV10 can choose the wrong magnetic order, or give one to a crystal that really has none."], "caution": "Some of these results are doubtful; see the notes after them.", "structure": {"cell": {"a": 15.615, "b": 9.003, "c": 11.999, "beta": 102.51}, "sites": [["N", "8f", 0.1045, 0.248, 0.0682], ["H", "8f", -0.0033, 0.2037, 0.9403], ["H", "8f", 0.0676, -0.01, 0.8618], ["H", "8f", 0.2238, 0.0722, 0.4523], ["H", "8f", 0.199, 0.4216, 0.8817], ["Cu", "8f", 0.0438, 0.4149, 0.1303], ["C", "8f", 0.0632, 0.1691, 0.9772], ["C", "8f", 0.1033, 0.0521, 0.9344], ["C", "8f", 0.1866, 0.2117, 0.1174], ["C", "8f", 0.1896, 0.0169, 0.985], ["C", "8f", 0.2331, 0.0994, 0.0779], ["Br", "8f", 0.2398, 0.3204, 0.2485], ["Cl", "4e", 0, 0.2432, 0.25], ["Cl", "4e", 0, 0.5867, 0.25], ["Cl", "8f", 0.1006, 0.413, 0.528]], "relaxed_in": "r²SCAN+rVV10", "starting_structure": "a measured one from the Crystallography Open Database"}, "values": {"gap_slope_with_pressure_meV_per_GPa": -43.5, "gap_slope_with_log_volume_eV": 0.59, "least_direct_gap_slope_with_log_volume_eV": 0.54, "log_moment_slope_with_log_volume": 0.03, "hydrostatic_bulk_modulus_GPa": 13.6}, "ground_state": {"method": "r²SCAN+rVV10", "program": "dft", "energy_above_hull_meV_per_atom": 272, "band_gap_eV": 1.31, "magnetic_order": "antiferromagnetic"}, "notes_on_the_results": {"notes": ["With 2% less and more volume (steps of 0.02 in ln V), and the shape and atoms relaxed, in the same magnetic order, the pressure changes by +0.29 and −0.25 GPa, which is a bulk modulus of 13.6 GPa. Each 1% of volume changes a by 0.40%, b by 0.33% and c by 0.21%, and the angles too.", "The r²SCAN+rVV10 gap changes by −12 meV when squeezed and by +12 meV when stretched, so dE/d ln V is 0.59 eV and dE/dP is −43.5 meV per GPa.", "The least direct gap changes by −10 meV when squeezed and by +11 meV when stretched, so its dE/d ln V is 0.54 eV and its dE/dP is −39.7 meV per GPa.", "The integral of the spin density's size, which is 0.08 μB per atom, changes by −0.06% when squeezed and by +0.06% when stretched, so d ln m/d ln V is 0.03.", "A slope of under 1 eV in the volume is within the method's error, so even its sign is unsure."]}, "run_times": {"this_property": ["r²SCAN+rVV10 relaxation in a fixed cell, 9 runs (56 atoms, 48 k-points, spin-polarised): from 1.9 min (2 steps) to 13 min (8 steps) on 16 vCPUs (Intel Xeon), summing to 59 min.", "r²SCAN+rVV10 single point with band energies, 3 runs (56 atoms, 48 k-points, spin-polarised): from 94 s (bands at 25 k-points) to 2.3 min (bands at 23 k-points) on 16 vCPUs (Intel Xeon), summing to 6.0 min.", "Together these used 17 vCPU-hours."]}}